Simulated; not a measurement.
{"formula": "IrPdPt6", "space_group": "P4/mmm", "property": "plasma frequency and Fermi velocity", "method": {"name": "r²SCAN", "program": "The DFT code and BoltzTraP2 26.3.1", "known_error": "In our tests on 28 metals, its plasma frequencies missed the measured ones by 13% in the median and were mostly too high, most of all in the magnets Fe and FeSn, at 1.7 and 2.6 times the measured."}, "notes": ["BoltzTraP2 interpolated the bands from 14415 irreducible k-points. The sums over the Fermi surface are at 300 K, without spin–orbit coupling. The plasma frequency is Drude's, unscreened. All electrons are taken to have one mean free path λ, which isn't calculated. Correlations that make electrons heavier are left out.", "These are the figures of the magnetic order that is given, and can change much with that order."], "caution": "The crystal's structure or ground state is in some doubt; see the notes after the results.", "structure": {"cell": {"a": 3.926, "c": 7.841}, "sites": [["Ir", "1a", 0, 0, 0], ["Pd", "1b", 0, 0, 0.5], ["Pt", "1c", 0.5, 0.5, 0], ["Pt", "1d", 0.5, 0.5, 0.5], ["Pt", "4i", 0, 0.5, 0.2469]], "relaxed_in": "r²SCAN", "starting_structure": "a calculated one from the Alexandria database"}, "values": {"plasma_frequency_eV": 6.28, "rms_fermi_velocity_1e5_m_per_s": 4.05, "resistivity_times_mean_free_path_1e-16_ohm_m2": 5.84, "lowest_plasma_frequency_eV": 5.33, "highest_plasma_frequency_eV": 6.7, "resistivity_times_mean_free_path_along_best_axis_1e-16_ohm_m2": 5.3, "resistivity_times_mean_free_path_along_worst_axis_1e-16_ohm_m2": 7.33, "spin_polarisation_of_current_percent": 2}, "ground_state": {"method": "r²SCAN", "program": "dft", "energy_above_hull_meV_per_atom": 37, "magnetic_order": "ferromagnetic"}, "notes_on_the_results": {"notes": ["The plasma frequency is 6.70 eV in the ab plane and 5.33 along c, with a root mean square of 6.28.", "The resistivity times λ is 5.30 × 10⁻¹⁶ Ω m² in the ab plane and 7.33 along c, with a harmonic mean of 5.84.", "The mean plasma frequency is 4.49 eV for the majority spin and 4.39 eV for the minority spin, which add in squares. In these sums the two spins have 0.72 and 0.67 states per eV and atom, with root-mean-square velocities of 4.02 and 4.08 × 10⁵ m/s. With one relaxation time, the current's spin polarisation is 2%, in favour of the majority spin.", "The remaining notes are on the crystal's structure and ground state.", "DFT often gives a metal weak moments that the real one lacks, so this one's may not be real.", "The ground state leaves out spin–orbit coupling, which is strong on Ir, and can change or remove the moments, and with them the order and any gap."]}, "run_times": {"this_property": ["r²SCAN single point with band energies, 56 runs (8 atoms, 810 k-points, spin-polarised): from 10 s (bands at 72 k-points) to 66 s (bands at 534 k-points) on 16 vCPUs, summing to 25 min.", "BoltzTraP2, band interpolation and Boltzmann transport, 5 runs (8 atoms, 24 bands): from 16 s (72 irreducible k-points) to 64 s (2,601 irreducible k-points) on 4 vCPUs (Intel Xeon), summing to 2.4 min.", "BoltzTraP2, band interpolation and Boltzmann transport, 2 runs (8 atoms, 24 bands): 4.8 min (6,912 irreducible k-points) and 19 min (14,415 irreducible k-points) on 32 vCPUs.", "Together these used 19 vCPU-hours."]}}